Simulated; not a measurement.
{"formula": "Ge2SiAs3", "space_group": "C2/m", "property": "electric field gradients and quadrupole couplings", "method": {"name": "r²SCAN+rVV10", "program": "dft", "known_error": "In our tests on 74 crystals, 83 quadrupole couplings of various elements lay typically 10% from the measured ones, and within 25% four times in five, though small ones can be far off."}, "notes": ["The gradients are for atoms at rest. Vzz is the tensor's principal value of largest size. A coupling is the size of eQVzz/h, for the isotope's tabulated quadrupole moment Q (Stone, IAEA, INDC(NDS)-0833, 2021). A site's number counts its element's sites in the structure's order."], "caution": "The crystal's structure or ground state is in some doubt; see the notes after the results.", "structure": {"cell": {"a": 16.115, "b": 3.741, "c": 9.607, "beta": 104.11}, "sites": [["Ge", "4i", 0.0685, 0, 0.0895], ["Ge", "4i", 0.2598, 0, 0.7049], ["Si", "4i", 0.371, 0, 0.5799], ["As", "4i", 0.0385, 0, 0.3313], ["As", "4i", 0.3406, 0, 0.3256], ["As", "4i", 0.3428, 0, 0.9547]], "relaxed_in": "r²SCAN+rVV10", "starting_structure": "a calculated one, made by putting other elements into a structure from the Materials Project or the Crystallography Open Database and relaxing it with the learned potential PET-OMat"}, "values": {"sites": {"Ge1": {"Vzz_1e21_V_per_m2": -3.5, "asymmetry": 0.7, "isotope": "73Ge", "quadrupole_coupling_size_MHz": 16.6, "highest_NQR_line_MHz": 2.65}, "Ge2": {"Vzz_1e21_V_per_m2": -5.29, "asymmetry": 0.04, "isotope": "73Ge", "quadrupole_coupling_size_MHz": 25.1, "highest_NQR_line_MHz": 4.18}, "Si": {"Vzz_1e21_V_per_m2": -1.35, "asymmetry": 0.06}, "As1": {"Vzz_1e21_V_per_m2": -10.4, "asymmetry": 0.4, "Vzz_axis": "at 55° to its shortest bond (to Si)", "isotope": "75As", "quadrupole_coupling_size_MHz": 78.6, "highest_NQR_line_MHz": 40.3}, "As2": {"Vzz_1e21_V_per_m2": -9.64, "asymmetry": 0.16, "Vzz_axis": "at 55° to its shortest bond (to Si)", "isotope": "75As", "quadrupole_coupling_size_MHz": 72.5, "highest_NQR_line_MHz": 36.4}, "As3": {"Vzz_1e21_V_per_m2": -7.4, "asymmetry": 0.18, "Vzz_axis": "at 52° to its shortest bond (to Ge)", "isotope": "75As", "quadrupole_coupling_size_MHz": 55.6, "highest_NQR_line_MHz": 28.0}}}, "ground_state": {"method": "r²SCAN+rVV10", "program": "dft", "energy_above_hull_meV_per_atom": 4, "magnetic_order": "none"}, "notes_on_the_results": {"notes": ["By Löwdin's projections, As1's p orbital along the axis of Vzz holds 1.32 electrons, and the two across it 1.07 each on average; As2's p orbital along the axis of Vzz holds 1.29 electrons, and the two across it 1.04 each on average; As3's p orbital along the axis of Vzz holds 1.26 electrons, and the two across it 1.06 each on average. These counts move charge from anions to cations, so they compare only between sites with like neighbours, and to about 0.03 electron. In our tests such counts followed large changes of a gradient, but not always those of about 10%.", "The remaining notes are on the crystal's structure and ground state.", "At its size, the gap in r²SCAN+rVV10 is typically 20 to 40% too narrow, by our tests, and can be under half the real one."]}, "run_times": {"this_property": ["r²SCAN+rVV10 single point with electric field gradients (12 atoms, 144 k-points): 10 s on 16 vCPUs (AMD EPYC).", "r²SCAN+rVV10 single point (12 atoms, 144 k-points): 11 s on 16 vCPUs (AMD EPYC).", "Together these used 5.6 vCPU-minutes."]}}